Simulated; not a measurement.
{"material": "Im-3m Fe(110) on Fm-3m YH₂(111)", "family": "joints between two conductors", "design": {"substrate": "YH2", "film": "Fe", "fit": 1}, "method": "One abrupt interface between two stoichiometric slabs in vacuum, at 0 K, with the film strained to the substrate. Indices are on the axes of each space group's standard setting. Each crystal was relaxed beforehand in r²SCAN+rVV10 in VASP. The learned potential PET-MAD ranked its faces and endings, and with D3 chose the arrangement, and but for magnetic metals and some other magnets set the film's thinning and inner displacements and each slab's far face, which DFT holds as they are. r²SCAN+rVV10 in our DFT code (PAW, 480 eV, dipole correction) relaxed up to 6 Å on each side of the interface, and the same atoms of each slab alone, for up to three pairs of endings. The values are those of the pair with the highest work of separation less the cost of its two cuts, which is the potential's less what the bare slabs gain in DFT.", "check_against_measurements": {"summary": "The works were compared with published values for 30 pairs. The 6 pairs of solid elements, whose values rest on estimated surface energies, were 0.27 J/m² off (root mean square), but the 24 of a metal on a carbide, nitride or boride, mostly measured as liquid drops and then raised by 28% (the median by which the solid metals' calculated surface energies exceed their liquids' measured surface tensions), were 1.3 J/m² too high on average, and their differences hardly beat predicting none (1.15 against 1.26 J/m²). The work functions of 41 faces, nearly all of elements, were 0.31 eV off, and 0.11 eV too low on average. Works between other compounds, and the distance, are unchecked. About a fifth of the library was added after this comparison: most of its magnets, ordered alloys and semimetals, every crystal of over 24 atoms, and those with Pr, Nd or a noble gas.", "properties": {"work of separation": {"bar": "missed, with an error in a change of 1.18 J/m², against a bar of 0.45 and 1.44 for predicting no change", "least_change_taken_as_resolved": "1.45 J/m²"}, "contact potential": {"bar": "missed, with an error in a change of 0.41 eV, against a bar of 0.30 and 0.82 for predicting no change", "least_change_taken_as_resolved": "0.45 eV"}}}, "warnings": ["Nothing tests how far the two crystals would react in time, or whether this interface could be grown. Other faces, endings or oxygen contents can give very different values."], "substrate": {"formula": "YH2", "space_group": "Fm-3m", "lattice_lengths_A": [5.192, 5.192, 5.192], "face": "(111)", "cells_in_the_ending": 1, "outer_planes_before_relaxing": "H, Y at 0.7 Å, H at 1.5 Å, H at 3.0 Å", "on_the_relaxed_bare_face": "each element's outermost atom lies at a depth of 0.0 Å for H and 0.9 Å for Y", "bare_work_function_eV": 2.92}, "film": {"formula": "Fe", "space_group": "Im-3m", "lattice_lengths_A": [2.855, 2.855, 2.855], "face": "(110)", "cells_in_the_ending": 1, "outer_planes_before_relaxing": "Fe, Fe at 2.0 Å", "note": "The lattice lengths are the unstrained crystal's, and the bare levels the strained film's.", "bare_work_function_eV": 4.96}, "fit": "8 cells of Fe(110) on 4 of YH₂(111), with [3-31] along [1-21], in 46.7 Å² and 96 atoms; the film is strained by +3.4% and −2.1% in the plane and −0.7% along its normal", "values": {"work_of_separation_J_per_m2": 2.31, "shortest_distance_across_A": 1.83, "contact_potential_eV": 2.04}, "standard_errors": {}, "definitions": {"work_of_separation_J_per_m2": "The energy to part the interface into two relaxed slabs, with the film still strained.", "shortest_distance_across_A": "The shortest distance between an atom of the substrate and one of the film.", "contact_potential_eV": "The film's work function less the substrate's, on the bare faces that join."}, "search": ["the learned potential PET-MAD, with D3's dispersion, relaxed 32 placings, and has a work of separation of 2.94 J/m² for this one", "YH₂ ends, before relaxing and in one cell of its face, in H, Y at 0.7 Å, H at 1.5 Å, H at 3.0 Å", "the potential has no spin, and was given Cr in place of Fe", "in the search, ferromagnetic Fe kept its bulk's structure throughout"], "other_endings": [], "bonding": "shortest distance across 1.83 Å (Fe–H, the film's atom first); contacts within 1.17 times their covalent radii and 0.7 Å of both atoms' shortest: Fe–H 8.6 per nm² at 1.83–1.90 Å", "structure": {"cell_A": [[0.0, 6.358, 0.0], [-7.342, 0.0, 0.0], [0.0, 0.0, 35.84]], "symbols": "H Y H H Y H H Y H H Y H H Y H H Y H H Y H H Y H H Y H H Y H H Y H H Y H H Y H H Y H H Y H H Y H Fe Fe Fe Fe Fe Fe Fe Fe Fe Fe Fe Fe Fe Fe Fe Fe Fe Fe Fe Fe Fe Fe Fe Fe Fe Fe Fe Fe Fe Fe Fe Fe Fe Fe Fe Fe Fe Fe Fe Fe Fe Fe Fe Fe Fe Fe Fe Fe", "substrate_atoms": 48, "positions_from_the_learned_potential_A": [[-3.68, 2.12, 6.65], [-3.68, 6.35, 7.58], [-1.85, 1.06, 8.26], [-3.68, 6.36, 9.77], [-1.84, 1.06, 10.54], [-3.68, 2.12, 11.29], [-1.84, 1.06, 12.79], [-3.67, 2.12, 13.54], [-3.68, 6.35, 14.28], [-3.66, 2.14, 15.75], [-3.67, 0.04, 16.54], [-1.87, 1.08, 17.28], [-5.51, 5.3, 6.65], [-5.52, 3.17, 7.58], [-3.69, 4.24, 8.26], [-5.52, 3.18, 9.77], [-3.68, 4.24, 10.54], [-5.51, 5.3, 11.29], [-3.68, 4.24, 12.79], [-5.51, 5.29, 13.55], [-5.5, 3.18, 14.28], [-5.52, 5.29, 15.79], [-5.48, 3.14, 16.54], [-4.06, 4.53, 18.04], [-0.01, 2.12, 6.65], [-0.01, 6.35, 7.58], [-5.52, 1.06, 8.26], [-0.01, 6.36, 9.77], [-5.52, 1.06, 10.54], [-0.01, 2.12, 11.29], [-5.51, 1.06, 12.79], [-7.34, 2.12, 13.54], [-0.01, 6.35, 14.28], [-7.31, 2.13, 15.77], [-0.06, 0.03, 16.56], [-5.5, 1.1, 17.73], [-1.84, 5.3, 6.65], [-1.84, 3.17, 7.58], [-0.01, 4.24, 8.26], [-1.84, 3.18, 9.77], [-0.01, 4.24, 10.54], [-1.84, 5.3, 11.29], [-0.0, 4.24, 12.8], [-1.84, 5.29, 13.55], [-1.83, 3.18, 14.28], [-1.86, 5.29, 15.77], [-1.79, 3.14, 16.57], [-7.23, 4.1, 17.99], [-2.4, 5.52, 29.19], [-1.03, 5.13, 27.19], [-2.4, 5.52, 25.18], [-1.03, 5.13, 23.18], [-2.4, 5.52, 21.18], [-1.03, 5.13, 19.17], [-3.32, 1.55, 29.19], [-1.95, 1.15, 27.19], [-3.32, 1.55, 25.18], [-1.95, 1.15, 23.18], [-3.32, 1.55, 21.18], [-1.95, 1.15, 19.17], [-4.24, 3.93, 29.19], [-2.86, 3.54, 27.19], [-4.24, 3.93, 25.18], [-2.86, 3.54, 23.18], [-4.24, 3.93, 21.18], [-2.86, 3.54, 19.17], [-5.16, 6.32, 29.19], [-3.78, 5.92, 27.19], [-5.16, 6.32, 25.18], [-3.78, 5.92, 23.18], [-5.16, 6.32, 21.18], [-3.78, 5.92, 19.17], [-6.08, 2.34, 29.19], [-4.7, 1.95, 27.19], [-6.08, 2.34, 25.18], [-4.7, 1.95, 23.18], [-6.08, 2.34, 21.18], [-4.7, 1.95, 19.17], [-6.99, 4.73, 29.19], [-5.62, 4.33, 27.19], [-6.99, 4.73, 25.18], [-5.62, 4.33, 23.18], [-6.99, 4.73, 21.18], [-5.62, 4.33, 19.17], [-0.57, 0.75, 29.19], [-6.53, 0.36, 27.19], [-0.57, 0.75, 25.18], [-6.53, 0.36, 23.18], [-0.57, 0.75, 21.18], [-6.53, 0.36, 19.17], [-1.49, 3.14, 29.19], [-0.11, 2.74, 27.19], [-1.49, 3.14, 25.18], [-0.11, 2.74, 23.18], [-1.49, 3.14, 21.18], [-0.11, 2.74, 19.17]], "relaxed_positions_A": [[-3.68, 2.12, 6.65], [-3.68, 6.35, 7.58], [-1.85, 1.06, 8.26], [-3.68, 6.36, 9.77], [-1.84, 1.06, 10.54], [-3.68, 2.12, 11.29], [-1.85, 1.05, 12.79], [-3.69, 2.13, 13.53], [-3.68, 6.37, 14.29], [-3.68, 2.13, 15.76], [-3.7, 0.05, 16.55], [-1.86, 1.07, 17.12], [-5.51, 5.3, 6.65], [-5.52, 3.17, 7.58], [-3.69, 4.24, 8.26], [-5.52, 3.18, 9.77], [-3.68, 4.24, 10.54], [-5.51, 5.3, 11.29], [-3.69, 4.25, 12.78], [-5.52, 5.3, 13.57], [-5.52, 3.18, 14.26], [-5.53, 5.28, 15.82], [-5.52, 3.13, 16.49], [-4.06, 4.48, 17.99], [-0.01, 2.12, 6.65], [-0.01, 6.35, 7.58], [-5.52, 1.06, 8.26], [-0.01, 6.36, 9.77], [-5.52, 1.06, 10.54], [-0.01, 2.12, 11.29], [-5.52, 1.05, 12.77], [-7.34, 2.12, 13.52], [-0.03, 6.36, 14.26], [-7.36, 2.12, 15.76], [-0.05, 0.03, 16.51], [-5.52, 1.1, 17.54], [-1.84, 5.3, 6.65], [-1.84, 3.17, 7.58], [-0.01, 4.24, 8.26], [-1.84, 3.18, 9.77], [-0.01, 4.24, 10.54], [-1.84, 5.3, 11.29], [-0.01, 4.25, 12.78], [-1.85, 5.29, 13.55], [-1.84, 3.17, 14.26], [-1.87, 5.3, 15.8], [-1.84, 3.15, 16.51], [-7.25, 4.1, 17.79], [-2.36, 5.48, 29.14], [-0.99, 5.09, 27.14], [-2.36, 5.48, 25.13], [-0.98, 5.09, 23.13], [-2.34, 5.48, 21.15], [-0.96, 5.08, 19.08], [-3.28, 1.51, 29.14], [-1.9, 1.11, 27.14], [-3.28, 1.51, 25.13], [-1.9, 1.11, 23.12], [-3.27, 1.5, 21.08], [-1.9, 1.1, 18.94], [-4.2, 3.9, 29.14], [-2.82, 3.5, 27.14], [-4.2, 3.9, 25.13], [-2.81, 3.49, 23.12], [-4.2, 3.88, 21.13], [-2.88, 3.49, 19.12], [-5.12, 6.28, 29.14], [-3.74, 5.88, 27.14], [-5.12, 6.28, 25.13], [-3.74, 5.88, 23.13], [-5.12, 6.28, 21.14], [-3.68, 5.78, 19.25], [-6.03, 2.31, 29.14], [-4.66, 1.91, 27.14], [-6.03, 2.31, 25.13], [-4.66, 1.91, 23.12], [-6.04, 2.31, 21.08], [-4.6, 1.84, 19.04], [-6.95, 4.69, 29.14], [-5.57, 4.29, 27.14], [-6.95, 4.69, 25.13], [-5.58, 4.29, 23.13], [-6.95, 4.7, 21.12], [-5.61, 4.36, 19.09], [-0.53, 0.72, 29.14], [-6.49, 0.32, 27.14], [-0.53, 0.72, 25.13], [-6.5, 0.33, 23.13], [-0.54, 0.73, 21.08], [-6.47, 0.39, 19.16], [-1.44, 3.1, 29.14], [-0.07, 2.7, 27.14], [-1.44, 3.1, 25.13], [-0.07, 2.71, 23.11], [-1.44, 3.1, 21.09], [-0.09, 2.76, 19.06]], "largest_force_eV_per_A": 0.055}, "run_times": ["structure search with the learned potential PET-MAD and D3 (96 atoms): 198 s on 16 vCPUs (AMD EPYC).", "r²SCAN+rVV10 relaxation of a slab in our DFT code, 3 runs (48 to 96 atoms): 50 to 746 s each on 16 vCPUs (Intel Xeon).", "r²SCAN+rVV10 single point of a slab in our DFT code, 3 runs (48 to 96 atoms): 41 to 730 s each on 16 vCPUs (Intel Xeon)."]}